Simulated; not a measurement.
{"formula": "Ba3Al2Bi4", "space_group": "C2/c", "property": "spin–orbit splittings at the band edges", "method": {"name": "r²SCAN with spin–orbit coupling", "program": "dft", "known_error": "In our tests on 11 semiconductors with no atom heavier than tellurium, r²SCAN's split-off energies were typically 5% under the measured ones (in Carrier and Wei, arXiv:cond-mat/0403409), while its gaps are usually too narrow, and its spin splittings have had only one test against measurement (Sakano et al., arXiv:1205.3005)."}, "notes": ["The bands, and so the gap, were made self-consistent with spin–orbit coupling, with no atom moved.", "The crystal has an inversion, which with time reversal keeps every level twofold, so no band's spins are split.", "Coordinates of k are in the reciprocal axes of the conventional cell.", "The remaining notes are on the crystal's structure and ground state.", "The ground state's two gaps alone don't show whether spin–orbit coupling has inverted the bands.", "Without spin–orbit coupling, the gap in r²SCAN+rVV10 of a compound of Pb, Bi or Po can be far wider than the real one, as it is in PbTe and Bi₂Te₃.", "With spin–orbit coupling a gap in r²SCAN+rVV10 is usually too narrow, unless the bands are inverted, so it needn't be nearer the real one than the gap without."], "caution": "Some of these results are doubtful; see the notes after them.", "structure": {"cell": {"a": 15.232, "b": 11.763, "c": 7.589, "beta": 90.78}, "sites": [["Ba", "4e", 0, 0.0995, 0.25], ["Ba", "8f", 0.125, 0.3744, 0.5438], ["Al", "8f", 0.2057, 0.1227, 0.9296], ["Bi", "8f", 0.1155, 0.3228, 0.029], ["Bi", "8f", 0.1589, 0.0838, 0.5816]], "relaxed_in": "r²SCAN+rVV10", "starting_structure": "a guess, made by putting other elements into a known structure and scaling its cell"}, "values": {"r²SCAN_gap_without_the_coupling_eV": 0.71, "r²SCAN_gap_with_the_coupling_eV": 0.3, "valence_top_at": "Γ", "conduction_bottom_at": "near k = (0.33, 0, 0.04)", "valence_spin_splitting_meV": 0, "valence_spin_splitting_coefficient_α_eV_Å": 0, "conduction_spin_splitting_meV": 0, "conduction_spin_splitting_coefficient_α_eV_Å": 0}, "ground_state": {"method": "r²SCAN+rVV10", "program": "dft", "energy_above_hull_meV_per_atom": 30, "magnetic_order": "none"}, "notes_on_the_results": {"notes": ["In so narrow a gap the coupling may have inverted the bands, which this calculation doesn't check.", "Without the coupling, the valence edge at Γ has three levels within 467 meV. With it, the second pair of levels there lies 317 meV lower than the first, and the third 998 meV lower. The closest fit to one threefold level has a split-off energy of 768 meV. That doesn't count as a value, since levels so far apart may be unrelated, and fit by chance.", "Without the coupling, the conduction edge isn't a threefold level that lies clear of the other bands, so it gets no split-off energy."]}, "run_times": {"this_property": ["r²SCAN single point (18 atoms, 16 k-points): 15 s on 4 vCPUs (Intel Xeon).", "r²SCAN single point (18 atoms, 72 k-points): 11 s on 16 vCPUs (AMD EPYC).", "r²SCAN single point with band energies, 2 runs (18 atoms, 32 k-points): 10 s (bands at 12 k-points) and 24 s (bands at 80 k-points) on 16 vCPUs (AMD EPYC).", "r²SCAN+SOC single point with band energies (18 atoms, 24 k-points, with a search for the band edges over many further k-points): 88 s on 16 vCPUs (Intel Xeon).", "Together these used 36 vCPU-minutes."]}}